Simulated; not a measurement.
{"formula": "CaSn2Ge", "space_group": "P4/mmm", "property": "orbital make-up of the electronic states", "method": {"name": "r²SCAN, with Löwdin's projections of the states", "program": "our DFT code", "known_error": "In our tests on 61 crystals, our DFT code and VASP agreed within 0.05 eV on a centre and 1 point on a share nine times in ten, but another choice of orbitals often changes a share by 10 to 60% of itself, and typically moves a centre by 0.1 eV, or by 0.3 for an early metal's d and 0.7 for a metal's p."}, "notes": ["Our DFT code projects the states on free atoms' orbitals, made orthogonal by Löwdin's method, and our own script averages over energy, so counts and shares are approximate.", "A shell's centre is the mean energy of the middle 80% of its filled states, over all its element's atoms, and its marks are the means around their 10% and 90% points. Its count includes its share of the bonds, so a formally empty shell has one too.", "Energies are from the Fermi level, and states are counted down to −17 eV. A shell may have gaps between its marks, so its centre is a mean and needn't be a level. Weight in a distant band can pull a mark far out, and the centre too.", "Densities of states are of both spins, and are converged to about 5%, except beside narrow peaks and in dips. Those at the Fermi level are averaged over about 0.1 eV, so beside a steep edge they take in its tail.", "The rest of the states lies in shells that aren't named, such as most elements' outer s, or in no orbital, as between the atoms. Most metals' empty p shells aren't projected on, so their neighbours' counts and shares take in part of that weight.", "The empty d shell of Ca is projected on for the shares, and not for the counts.", "The d shell of Ca is wide enough to take in part of the neighbours' states, so its weight at the Fermi level can be too high.", "These states are calculated without spin–orbit coupling, which would split Sn 5p.", "The remaining notes are on the crystal's structure and ground state.", "r²SCAN puts grey tin, the reference for Sn, about 0.1 eV per atom too far below white tin, the metal (against the real difference in Mehl et al., arXiv:2010.07168). So a metal's formation energy can be about 0.1 eV too high for each Sn atom, as our fit to measured intermetallics also finds, with a wide scatter. That changes its energy above the hull only where elemental Sn is a competing phase."], "structure": {"cell": {"a": 4.565, "c": 4.69}, "sites": [["Ca", "1a", 0, 0, 0], ["Sn", "2e", 0, 0.5, 0.5], ["Ge", "1c", 0.5, 0.5, 0]], "relaxed_in": "r²SCAN", "starting_structure": "a calculated one from the Alexandria database"}, "values": {"filled_shells": {"Sn 5s": {"electrons_per_atom": 1.6, "centre_eV": -6.95, "lower_mark_eV": -10.0, "upper_mark_eV": -2.1}, "Sn 5p": {"electrons_per_atom": 2.7, "centre_eV": -3.03, "lower_mark_eV": -8.1, "upper_mark_eV": -0.7}, "Ge 4s": {"electrons_per_atom": 1.7, "centre_eV": -7.88, "lower_mark_eV": -10.2, "upper_mark_eV": -2.9}, "Ge 4p": {"electrons_per_atom": 2.8, "centre_eV": -2.7, "lower_mark_eV": -7.0, "upper_mark_eV": -0.6}}, "states_at_the_fermi_level_per_eV_per_atom": 0.29, "mean_states_per_eV_per_atom_in_ranges_from_the_fermi_level": {"−1.5 to 0 eV": 0.45, "−0.3 to 0 eV": 0.25, "0 to 0.3 eV": 0.34, "0 to 1.5 eV": 0.47}, "shares_at_the_fermi_level_percent": {"Sn 5p": 36, "Ge 4p": 33, "Ca 3d": 17, "Sn 5s": 7, "Ge 4s": 2, "the rest": 4}, "states_at_the_fermi_level_per_eV_per_atom_of_its_element": {"Ca 3d": 0.2, "Sn 5s": 0.041, "Sn 5p": 0.21, "Ge 4s": 0.026, "Ge 4p": 0.39}}, "ground_state": {"method": "r²SCAN", "program": "our DFT code", "energy_above_hull_meV_per_atom": 144, "magnetic_order": "none"}, "notes_on_the_results": {"notes": ["Within 1.5 eV of the Fermi level the density of states, per eV and atom and averaged over about 0.1 eV, is highest (0.64) at +1.25 eV. Within 1.5 eV of the Fermi level it is lowest (0.23) at −0.05 eV."]}, "run_times": {"this_property": ["Our DFT code, r²SCAN single point with density of states, 2 runs (4 atoms, 8×8×8 k-mesh, 3,150-point k-mesh for the density of states): 26 to 28 s each on 4 vCPUs.", "Of these, the runs added for the analysis of the shells (methods run: r²SCAN) used 1.7 vCPU-minutes.", "Of these, the runs added for the analysis of the Fermi level (methods run: r²SCAN) used 1.9 vCPU-minutes.", "A calculation may also rest on runs that weren't added for it."]}}